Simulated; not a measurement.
{"formula": "SrGa2Si2O8", "space_group": "C2/c", "property": "lattice thermal conductivity", "of": {"temperature_K": 300}, "method": {"name": "the phonons' Boltzmann equation with three-phonon, four-phonon and isotope scattering, and wave-like tunnelling between branches, on forces from r²SCAN", "program": "The DFT code, phono3py 4.13 and FourPhonon 1.3, with our own scripts for the force constants", "known_error": "In our test of r²SCAN near 300 K on 7 crystals with such strongly damped phonons, it was typically a factor of 1.4 from the measured value, and mostly too low."}, "notes": ["The conductivity is a mean over directions, for the perfect lattice as it is at 0 K, whether or not that survives to this temperature.", "The force constants were fitted to the forces in 70 randomly displaced supercells, with Born charges found by perturbation theory with r²SCAN.", "The strongest bonds set the cubic forces' share, which says little of a loosely held atom.", "The carriers' medians are weighted by the heat that each mode carries, and that of the free path needn't be the product of the other two. These medians follow whichever modes still carry the heat, so more scattering can raise them.", "Branches are counted from the lowest at each wavevector.", "The phonons' mesh has 90 wavevectors, and a listed mode's share of the heat is that of all its equivalent wavevectors together. The modes nearest Γ also stand for the longer waves that the mesh misses, so their shares, and those of the lowest frequencies, depend on the mesh. The four-phonon rates are sampled at random, so the lifetime and share of a mode that is scattered mostly that way can be far off.", "Tunnelling between branches is in the conductivity, and is left out of the shares of the heat and of the medians.", "An element's sites are numbered in the order in which the structure lists them.", "Wavevectors q are in the reciprocal axes of the conventional cell.", "The remaining notes are on the crystal's structure and ground state.", "A real form can lie above another if it is made at high pressure or temperature. DFT can also misrank two forms, as r²SCAN puts rutile above anatase, and hcp Co above bcc.", "The gap in r²SCAN is typically 20 to 30% too narrow, by our tests."], "caution": "Some of these results are doubtful; see the notes after them.", "values": {"conductivity_W_per_m_K": 1.1, "conductivity_by_axis_W_per_m_K": {"a": 1.2, "b": 1.0, "c": 1.0}, "principal_conductivities_W_per_m_K": [0.99, 1.0, 1.2], "isotopically_pure_conductivity_W_per_m_K": 1.1, "conductivity_in_100_nm_grains_W_per_m_K": 1.0, "conductivity_by_axis_within_one_100_nm_grain_W_per_m_K": {"a": 1.1, "b": 0.99, "c": 0.96}, "frequency_below_which_heat_is_carried_in_100_nm_grains_cm-1": {"50%": 52, "90%": 212}, "percent_of_heat_by_the_lowest_three_branches_in_100_nm_grains": 44, "lattice_thermal_diffusivity_mm2_per_s": 0.54, "isochoric_heat_capacity_MJ_per_m3_K": 2.02, "heat_carriers": {"median_free_path_nm": 4.5, "median_speed_km_per_s": 2.3, "median_lifetime_ps": 1.8, "percent_of_heat_capacity_that_carries_half_the_heat": 0.72}, "frequency_below_which_heat_is_carried_cm-1": {"50%": 52, "90%": 200}, "percent_of_heat_by_frequency_cm-1": {"0 to 50": 49, "50 to 100": 26, "100 to 150": 10, "150 to 200": 5, "200 to 250": 4, "250 to 300": 1, "300 to 350": 2, "over 350": 3}, "percent_of_heat_by_branch": {"1": 11, "2": 22, "3": 16, "4": 9, "5": 5, "6": 2, "7 to 156": 35}, "modes_that_carry_the_most_heat": [{"branch": 3, "at": "q = (0, 0, 1/5)", "equivalent_wavevectors": 2, "frequency_cm-1": 26, "speed_km_per_s": 3.2, "lifetime_ps": 16, "percent_of_heat": 6.3}, {"branch": 2, "at": "q = (1/3, 0, 0)", "equivalent_wavevectors": 2, "frequency_cm-1": 25, "speed_km_per_s": 2.9, "lifetime_ps": 16, "percent_of_heat": 5.7}, {"branch": 4, "at": "q = (0, 0, 1/5)", "equivalent_wavevectors": 2, "frequency_cm-1": 44, "speed_km_per_s": 4.8, "lifetime_ps": 5.0, "percent_of_heat": 4.5}, {"branch": 2, "at": "q = (0, 1/3, 1/5)", "equivalent_wavevectors": 4, "frequency_cm-1": 40, "speed_km_per_s": 3.5, "lifetime_ps": 4.4, "percent_of_heat": 3.9}, {"branch": 5, "at": "q = (0, 1/3, 0)", "equivalent_wavevectors": 2, "frequency_cm-1": 53, "speed_km_per_s": 4.5, "lifetime_ps": 3.5, "percent_of_heat": 3.0}, {"branch": 2, "at": "q = (1/3, 1/3, −1/5)", "equivalent_wavevectors": 4, "frequency_cm-1": 44, "speed_km_per_s": 2.9, "lifetime_ps": 5.2, "percent_of_heat": 2.9}, {"branch": 2, "at": "q = (1/3, 0, −1/5)", "equivalent_wavevectors": 2, "frequency_cm-1": 32, "speed_km_per_s": 3.1, "lifetime_ps": 7.3, "percent_of_heat": 2.8}, {"branch": 4, "at": "q = (1/3, 0, 0)", "equivalent_wavevectors": 2, "frequency_cm-1": 52, "speed_km_per_s": 5.2, "lifetime_ps": 2.4, "percent_of_heat": 2.8}], "heat_capacity_weighted_anharmonic_linewidth_percent_of_frequency": 4.5, "cubic_forces_at_classical_thermal_displacements_percent_of_harmonic": 14, "four_phonon_percent_of_heat_carrying_phonons_scattering": 20, "tunnelling_percent_of_conductivity": 49}, "structure": {"cell": {"a": 13.253, "b": 13.169, "c": 8.504, "beta": 99.93}, "sites": [["Sr", "8f", 0.1842, 0.2463, 0.1993], ["Ga", "8f", 0.0799, 0.3735, 0.5242], ["Ga", "8f", 0.1301, 0.0713, 0.8804], ["Si", "8f", 0.0792, 0.1396, 0.508], ["Si", "8f", 0.1444, 0.4215, 0.9021], ["O", "8f", 0.0439, 0.1339, 0.9973], ["O", "8f", 0.059, 0.3743, 0.9977], ["O", "8f", 0.1076, 0.2503, 0.4405], ["O", "8f", 0.1189, 0.0647, 0.3795], ["O", "8f", 0.1356, 0.4568, 0.392], ["O", "8f", 0.1414, 0.1267, 0.6884], ["O", "8f", 0.1474, 0.3712, 0.729], ["O", "8f", 0.2503, 0.3751, 0.0061]], "relaxed_in": "r²SCAN", "starting_structure": "a measured one from the Crystallography Open Database"}, "ground_state": {"method": "r²SCAN", "program": "dft", "energy_above_hull_meV_per_atom": 19, "magnetic_order": "none"}, "notes_on_the_results": {"notes": ["The direction of the lowest principal value lies 26° from c.", "The conductivity would be 16% higher without four-phonon scattering, and unchanged in the relaxation-time approximation.", "Our own correction for the longest sound waves, which phono3py's mesh samples poorly, gives 9% of the conductivity.", "The grains' walls are taken to scatter every phonon. The conductivity in grains includes 0.53 W/(m K) of tunnelling, which was calculated again with the walls' scattering added to the modes' widths. The values by axis within one grain include tunnelling.", "Tunnelling isn't calculated again for the mean values without four-phonon scattering and with one isotope of each element, but is held at 0.53 W/(m K).", "By the fitted force constants, the lowest optical mode at Γ is 25 cm⁻¹, moving the atoms mostly along b, with 43% of its kinetic energy on Sr, 28% on O and 20% on Ga (13% on Ga2); and the lowest mode of the waves that double the cell, at q = (0, 0, 1/2), is 24 cm⁻¹, moving the atoms mostly along b, with 37% of its kinetic energy on Sr, 29% on O and 24% on Ga (15% on Ga2). Under 40 cm⁻¹ the fit can be off by tens of cm⁻¹, and can hide a weak instability. A mode can be low because its atoms are heavy, so these shares needn't show which atom is held most loosely.", "At 300 K its phonons are strongly damped. Heat then also shifts their frequencies, which is left out, and can change the value by a third or more.", "A separate calculation of its harmonic spectrum, by frozen waves, found no imaginary mode at its own wavevectors.", "The remaining notes are on the crystal's structure and ground state.", "The crystal lies 19 meV per atom above another structure of this formula, one from the Materials Project in space group P2_1/c."]}, "run_times": {"this_property": ["Drawing of randomly displaced supercells: 16 s on 4 vCPUs (AMD EPYC).", "r²SCAN single point, 74 runs: from 9 s (208 atoms, 1 k-point) to 2.1 min (260 atoms, 4 k-points) on 16 vCPUs, summing to 50 min.", "r²SCAN DFPT permittivity and Born charges with their ground state (52 atoms, 18 k-points, further k-points of its own for the field's response): 54 s on 16 vCPUs (AMD EPYC).", "phono3py and FourPhonon, phonon Boltzmann transport with three-phonon scattering and randomly sampled four-phonon processes, after a fit of force constants to given forces (52 atoms, 90 three-phonon q-points): 42 min on 16 vCPUs (AMD EPYC).", "Together these used 25 vCPU-hours."]}}